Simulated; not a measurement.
{"formula": "K2PtH6", "space_group": "Fm-3m", "property": "dielectric response", "method": {"name": "r²SCAN perturbation theory, at 0 K", "program": "dft", "known_error": "In our tests against measurements, in r²SCAN, electronic permittivities under 5, in transition metals' compounds, were typically 10% off (4 crystals), and static ones under 20 were 4% off (85, mostly measured at room temperature)."}, "notes": ["The indices and the reflectance, at normal incidence, hold well below the gap and above the vibrations, and the polarisability is by Clausius and Mossotti's relation.", "Tensors have x along a and y in the plane of a and b, and a Born tensor is that of the atom at its site's listed position, with a row for each direction of the field.", "The listed frequencies are harmonic, at Γ and transverse, with each degenerate set given once. Stability away from Γ wasn't calculated.", "The values leave out spin–orbit coupling.", "The remaining notes are on the crystal's structure and ground state.", "The gap in r²SCAN is typically 20 to 30% too narrow, by our tests.", "With spin–orbit coupling a gap in r²SCAN is usually too narrow, so it needn't be nearer the real one than the gap without."], "structure": {"cell": {"a": 8.114}, "sites": [["K", "8c", 0.25, 0.25, 0.25], ["Pt", "4a", 0, 0, 0], ["H", "24e", 0.2021, 0, 0]], "relaxed_in": "r²SCAN", "starting_structure": "a calculated one from the Materials Project"}, "values": {"static_permittivity": 5.23, "electronic_permittivity": 2.68, "ionic_permittivity": 2.55, "refractive_index": 1.64, "principal_refractive_indices": [1.638, 1.638, 1.638], "birefringence": 0.0, "reflectance_below_the_gap": 0.058, "electronic_polarisability_Å3_per_formula_unit": 11.5, "static_permittivity_tensor": [[5.23, 0, 0], [0, 5.23, 0], [0, 0, 5.23]], "electronic_permittivity_tensor": [[2.68, 0, 0], [0, 2.68, 0], [0, 0, 2.68]], "born_charges_e": [{"site": "K", "mean": 1.06}, {"site": "Pt", "mean": -0.42}, {"site": "H", "mean": -0.28, "tensor": [[-0.99, 0, 0], [0, 0.07, 0], [0, 0, 0.07]]}], "infrared_active_frequencies_cm-1": [115, 903, 1744], "permittivity_that_each_adds": [2.3, 0.02, 0.23], "other_optical_frequencies_cm-1": [120, 366, 827, 853, 2131, 2136], "highest_polar_longitudinal_frequency_cm-1": 1817}, "ground_state": {"method": "r²SCAN", "program": "dft", "energy_above_hull_meV_per_atom": 0, "magnetic_order": "none"}, "notes_on_the_results": {"notes": ["Of the 2.55 that the ions add to the mean permittivity, 2.30 comes from the vibration at 115 cm⁻¹ (kinetic energy 72% K and 28% Pt) and 0.23 from that at 1744 cm⁻¹ (99% H). The polar vibrations' mean frequency, weighted by what each adds and taken over inverse squares, is 121 cm⁻¹.", "The lowest optical vibration's kinetic energy is 72% K and 28% Pt, and the highest one's 100% H.", "The structure's symmetry forbids piezoelectricity."]}, "run_times": {"this_property": ["r²SCAN DFPT Γ-point phonons, permittivity and Born charges with their ground state (9 atoms, 4×4×4 k-mesh, further k-points of its own for the field's response): 22 s on 4 vCPUs (AMD EPYC)."]}}